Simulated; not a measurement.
{"formula": "Sc2TiIr3", "space_group": "Cmmm", "property": "optical response and colour of a metal", "method": {"name": "r²SCAN", "program": "dft", "known_error": "In our tests on 21 metals, its reflectance near 633 nm missed the measured one by 4 percentage points in the median, but by 19 to 28 in copper, TiN and AuAl₂, and in an earlier test by 38 in VN."}, "notes": ["The spectrum is that of independent particles, without local fields or spin–orbit coupling. The free electrons' damping isn't calculated, but taken as 0.1 eV. The transitions between bands are smeared by 0.1 eV, and their lifetimes, which would smooth peaks and dips, are left out.", "A reflectance is a flat surface's at normal incidence, and the colour is that of its mirror reflection in daylight. They and ε are means over polarisations. The film is free-standing and has that mean ε, and the sunlight is AM1.5G. The sphere is far smaller than the wavelength, and a value for a range is a mean over photon energy. The dip is the lowest clear local minimum from 390 to 750 nm, and its place is only rough.", "The lowest plasmon is taken as the first energy at which ε₁ rises through zero with an ε₂ under 2, or under 5 if that zero is sharp. The strongest peak of energy loss can lie far higher. Over 8 eV ε₁ often grazes zero, so the plasmon can be many eV wide, and another zero could have counted. Its energy hasn't been tested against measurement."], "values": {"unscreened_plasma_energy_of_free_electrons_eV": 5.14, "least_unscreened_plasma_energy_over_polarisations_eV": 3.36, "polarisation_of_plasmon_and_onset": "along a", "lowest_plasmon_eV": 12.98, "interband_onset_eV": null, "reflectance_percent": {"450 nm": 44, "550 nm": 46, "633 nm": 52, "650 nm": 53}, "permittivity_at_633_nm": {"ε1": 0.06, "ε2": 19}, "dip_in_reflectance": {"wavelength_nm": 480, "reflectance_percent": 43}, "interband_ε2": {"0.5 eV": 62, "0.75 eV": 31, "1 eV": 26, "1.25 eV": 21, "1.5 eV": 21, "2 eV": 17, "3 eV": 15, "5 eV": 15}, "colour_CIELAB": {"L*": 74, "a*": 4, "b*": 3, "C*": 5}, "sunlight_absorbed_by_an_opaque_piece_percent": 43, "daylight_through_a_10_nm_film_percent": 28, "width_of_hyperbolic_range_eV": 0.0, "absorption_of_a_small_sphere_in_water_um2_per_um3": {"400 to 700 nm": 14, "700 to 1350 nm": 5.7}, "mean_interband_ε2_from_800_to_2500_nm": 29}, "structure": {"cell": {"a": 4.575, "b": 13.762, "c": 3.07}, "sites": [["Sc", "4i", 0, 0.3319, 0], ["Ti", "2a", 0, 0, 0], ["Ir", "2c", 0.5, 0, 0.5], ["Ir", "4j", 0, 0.1549, 0.5]], "relaxed_in": "r²SCAN", "starting_structure": "a calculated one from the Alexandria database"}, "ground_state": {"method": "r²SCAN", "program": "dft", "energy_above_hull_meV_per_atom": 38, "magnetic_order": "none"}, "notes_on_the_results": {"notes": ["The free electrons' plasma energy is 5.14 eV (6.2 along a, 5.5 along b and 3.4 along c). The plasmon is given for light polarised along a, where the crystal conducts best. That polarisation's ε₁ first rises through zero at 1.99 eV, but with an ε₂ of 13 that is too damped to count as a plasmon. The lowest zero that is sharp, or has little loss, is the plasmon at 12.98 eV.", "Up to 8 eV, the mean ε₂ of the transitions between bands has a local peak of 18 at 3.7 eV. For light polarised along a, the ε₂ of the transitions between bands is already over 1 at 0.3 eV, the lowest energy that is looked at, so no onset is given. A clear window, in which it stays under 1 just above the plasmon, is looked for only where the plasmon lies under 5 eV.", "At 633 nm, by axis, ε is −0.61 + 13i along a, −1.3 + 13i along b and 2.1 + 30i along c. Depending on the polarisation, it reflects 47% along a, 49% along b and 59% along c, a contrast of 11 points by the unrounded values.", "The absorption of a small sphere of it in water has no strong, clear peak between 0.5 and 5 eV, but rises to 37 μm² per μm³ by 5 eV. The sphere's plasmon needs ε₁ near −3.5 and a small ε₂.", "From 0.44 eV to 2.05 eV, ε₁ is negative for one polarisation and positive for another, and that is the widest of several such stretches. But to count as hyperbolic it has to be larger in size than ε₂ in both, and no such range is 0.05 eV wide. Within that stretch it comes nearest at 0.83 eV, where ε is −51 + 27i along a, −47 + 35i along b and 20 + 37i along c.", "The remaining notes are on the crystal's structure and ground state.", "Another structure of this formula, one built by analogy with a form of Sc₂HfIr₃, in space group P4/mmm, lies 21 meV per atom below the crystal."]}, "run_times": {"this_property": ["r²SCAN single point with independent-particle optics (6 atoms, 640 k-points, 160-point k-mesh for the optics, 104 bands, k·p interpolation between the k-points): 1.7 min on 4 vCPUs (Intel Xeon)."]}}